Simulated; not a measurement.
{"formula": "CoThI", "space_group": "P-3m1", "property": "plasma frequency and Fermi velocity", "method": {"name": "r²SCAN+rVV10", "program": "The DFT code and BoltzTraP2 26.3.1", "known_error": "In our tests on 28 metals, its plasma frequencies missed the measured ones by 13% in the median and were mostly too high, most of all in the magnets Fe and FeSn, at 1.7 and 2.6 times the measured."}, "notes": ["BoltzTraP2 interpolated the bands from 3852 irreducible k-points. The sums over the Fermi surface are at 300 K, without spin–orbit coupling. The plasma frequency is Drude's, unscreened. All electrons are taken to have one mean free path λ, which isn't calculated. Correlations that make electrons heavier are left out.", "These are the figures of the magnetic order that is given, and can change much with that order.", "The remaining notes are on the crystal's structure and ground state.", "Without a U, r²SCAN+rVV10 can turn an insulating oxide or halide with moments into a metal.", "r²SCAN+rVV10 can give a metal moments that are too large, or that the real one lacks, and can choose the wrong order.", "r²SCAN puts the magnetic metals Cr, Fe and Co too low in energy beside many of their compounds, so this crystal's energy above the hull may be too high."], "caution": "Some of these results are doubtful; see the notes after them.", "structure": {"cell": {"a": 3.994, "c": 11.929}, "sites": [["Co", "2d", "1/3", "2/3", 0.0023], ["Th", "2c", 0, 0, 0.1568], ["I", "2d", "1/3", "2/3", 0.355]], "relaxed_in": "r²SCAN+rVV10", "starting_structure": "a calculated one from the Alexandria database"}, "values": {"plasma_frequency_eV": 1.23, "rms_fermi_velocity_1e5_m_per_s": 2.63, "resistivity_times_mean_free_path_1e-16_ohm_m2": 90.6, "lowest_plasma_frequency_eV": 0.28, "highest_plasma_frequency_eV": 1.49, "resistivity_times_mean_free_path_along_best_axis_1e-16_ohm_m2": 61.7, "resistivity_times_mean_free_path_along_worst_axis_1e-16_ohm_m2": null}, "ground_state": {"method": "r²SCAN+rVV10", "program": "dft", "energy_above_hull_meV_per_atom": 9, "magnetic_order": "antiferromagnetic"}, "notes_on_the_results": {"notes": ["The plasma frequency is 1.49 eV in the ab plane and 0.28 along c, with a root mean square of 1.23. On their own k-mesh, these sums have 0.23 states per eV and atom at the Fermi level.", "The resistivity times λ is 61.7 × 10⁻¹⁶ Ω m² in the ab plane and 1500 along c, with a harmonic mean of 90.6. A product of over 999 isn't given as a value, since it is only rough, and the k-mesh's noise can make it far too low.", "In this method it has few carriers, whose number rests on a slight overlap of the bands, so these figures are only rough.", "The remaining notes are on the crystal's structure and ground state.", "In its magnetic order, a distortion strains the crystal by up to 1.1% and shifts atoms by up to 0.09 Å, which is averaged out in the structure that is given."]}, "run_times": {"this_property": ["r²SCAN+rVV10 single point with band energies, 17 runs (12 atoms, 288 k-points, spin-polarised): from 60 s (bands at 320 k-points) to 5.7 min (bands at 211 k-points) on 16 vCPUs, summing to 40 min.", "BoltzTraP2, band interpolation and Boltzmann transport, 4 runs (12 atoms, 12 bands): from 5 s (69 irreducible k-points) to 10 s (1,332 irreducible k-points) on 4 vCPUs (Intel Xeon), summing to 26 s.", "BoltzTraP2, band interpolation and Boltzmann transport (12 atoms, 12 bands, 3,852 irreducible k-points): 34 s on 32 vCPUs (Intel Xeon).", "Together these used 11 vCPU-hours."]}}